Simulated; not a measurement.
{"formula": "TiNi5Al2", "space_group": "I4/mmm", "property": "electric field gradients and quadrupole couplings", "method": {"name": "r²SCAN", "program": "our DFT code", "known_error": "In our tests on 74 crystals, 83 quadrupole couplings of various elements lay typically 10% from the measured ones, and within 25% four times in five, though small ones can be far off."}, "notes": ["The gradients are for atoms at rest. Vzz is the tensor's principal value of largest size. A coupling is the size of eQVzz/h, for the isotope's tabulated quadrupole moment Q (Stone, IAEA, INDC(NDS)-0833, 2021). A site's number counts its element's sites in the structure's order."], "caution": "Some of these results are doubtful; see the notes after them.", "structure": {"cell": {"a": 3.721, "c": 13.41}, "sites": [["Ti", "2a", 0, 0, 0], ["Ni", "2b", 0, 0, 0.5], ["Ni", "8g", 0, 0.5, 0.1279], ["Al", "4e", 0, 0, 0.2518]], "relaxed_in": "r²SCAN", "starting_structure": "a calculated one from the Alexandria database"}, "values": {"sites": {"Ti": {"Vzz_1e21_V_per_m2": -0.09, "asymmetry": 0.0, "isotope": "49Ti", "quadrupole_coupling_size_MHz": 0.567, "highest_NQR_line_MHz": 0.122}, "Ni1": {"Vzz_1e21_V_per_m2": -3.47, "asymmetry": 0.0, "isotope": "61Ni", "quadrupole_coupling_size_MHz": 13.6, "highest_NQR_line_MHz": 6.8}, "Ni2": {"Vzz_1e21_V_per_m2": -1.66, "asymmetry": 0.04, "isotope": "61Ni", "quadrupole_coupling_size_MHz": 6.49, "highest_NQR_line_MHz": 3.25}, "Al": {"Vzz_1e21_V_per_m2": -0.64, "asymmetry": 0.0, "Vzz_axis": "along c", "isotope": "27Al", "quadrupole_coupling_size_MHz": 2.26, "highest_NQR_line_MHz": 0.677}}}, "ground_state": {"method": "r²SCAN", "program": "our DFT code", "energy_above_hull_meV_per_atom": 43, "magnetic_order": "none"}, "notes_on_the_results": {"notes": ["By Löwdin's projections, Al's p orbital along the axis of Vzz holds 0.99 electrons, and the two across it 0.80 each on average. These counts move charge from anions to cations, so they compare only between sites with like neighbours, and to about 0.03 electron. In our tests an imbalance of under 0.2 electron followed the gradient poorly.", "The gradient at Ni1 and Ni2 is less sure than the known error says. In our repeats of gradients over 0.3 × 10²¹ V/m² that passed our other checks, our DFT code's and VASP's sizes differed by over a quarter at 17 of 48 sites of Ni and 12 of 44 of Ir, against 4% of all others.", "At Ti, Ni1 and Ni2, a coarser mesh of k-points may change the gradient by up to a quarter, or by 0.04 × 10²¹ V/m² where it is small."]}, "run_times": {"this_property": ["Our DFT code, r²SCAN single point with electric field gradients (8 atoms, 4,096 k-points): 21 s on 16 vCPUs (AMD EPYC).", "Our DFT code, r²SCAN single point with electric field gradients (8 atoms, 1,944 k-points): 33 s on 4 vCPUs (AMD EPYC).", "Our DFT code, r²SCAN single point (8 atoms, 1,125 k-points): 26 s on 4 vCPUs (AMD EPYC).", "Together these used 9.5 vCPU-minutes."]}}